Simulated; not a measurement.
{"formula": "NbFeOsGa", "space_group": "F-43m", "property": "band gap", "method": {"name": "HSE06, without phonons or spin–orbit coupling", "program": "dft", "known_error": "In our tests HSE06 closed several narrow gaps, of up to 0.3 eV, and an optical one of 0.75 eV. A zero can also be false where the real crystal has a lower symmetry."}, "notes": ["The remaining notes are on the crystal's structure and ground state.", "r²SCAN puts the magnetic metals Cr, Fe and Co too low in energy beside many of their compounds, so one that has been made can seem unstable, most of all where that element is among its competing phases.", "r²SCAN can give a metal moments that are too large, or that the real one lacks, and can choose the wrong order."], "caution": "The crystal's structure or ground state is in some doubt; see the notes after the results.", "structure": {"cell": {"a": 6.132}, "sites": [["Nb", "4a", 0, 0, 0], ["Fe", "4c", 0.25, 0.25, 0.25], ["Os", "4d", 0.75, 0.75, 0.75], ["Ga", "4b", 0.5, 0.5, 0.5]], "relaxed_in": "r²SCAN", "starting_structure": "a calculated one from the Open Quantum Materials Database"}, "values": {"band_gap_eV": 0.0}, "ground_state": {"method": "r²SCAN", "program": "dft", "energy_above_hull_meV_per_atom": 78, "band_gap_eV": 0.0, "band_gap_with_spin_orbit_eV": 0.0, "magnetic_order": "antiferromagnetic", "kind_of_order_is_decided_in_this_method": false}, "notes_on_the_results": {"notes": ["HSE06's result is from a start with a U on the d or f orbitals (but none in the result), which ends 86 meV per atom below the usual start, with no atom moved.", "The remaining notes are on the crystal's structure and ground state.", "The magnetic order is undecided, since the lowest states are too close to rank with confidence.", "In its magnetic order, a distortion strains the crystal by up to 0.7%, which is averaged out in the structure that is given."]}, "run_times": {"this_property": ["HSE06 single point with band energies (8 atoms, 180 k-points, bands at 10 k-points, spin-polarised): 2.2 min on 16 vCPUs (Intel Xeon).", "HSE06 single point (8 atoms, 180 k-points, spin-polarised): 6.2 min on 16 vCPUs (Intel Xeon).", "HSE06 single point with band energies (8 atoms, 180 k-points, bands at 10 k-points, spin-polarised): 11 min on 16 vCPUs (Intel Xeon).", "Together these used 5.2 vCPU-hours."]}}